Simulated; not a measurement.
{"formula": "Fr2NaMo3F12", "space_group": "R-3m", "property": "orbital make-up of the electronic states", "method": {"name": "r²SCAN+U (U = 2.7 eV on Mo), with Löwdin's projections of the states", "program": "our DFT code", "known_error": "In our tests on eleven compounds of Cr to Ni, VASP's U, which acts on other orbitals than our DFT code's, gave the d states 1 to 9 points more of the valence edge, in one made the lowest empty state another band's, and moved the d states' centre up by up to 0.4 eV and the anion's p down by up to 0.6 in the five where those were compared, while another choice of orbitals often changes a share by 10 to 60% of itself."}, "notes": ["Our DFT code projects the states on free atoms' orbitals, made orthogonal by Löwdin's method, and our own script averages over energy, so counts and shares are approximate.", "A shell's centre is the mean energy of the middle 80% of its filled states, over all its element's atoms, and its marks are the means around their 10% and 90% points. Its count includes its share of the bonds, so a formally empty shell has one too.", "What a shell has below the lowest energy that is counted, as in the 2s bands of N, O and F, is left out, so its count can be short.", "Energies are from the valence-band top, and states are counted down to −12 eV. A shell may have gaps between its marks, so its centre is a mean and needn't be a level. Weight in a distant band can pull a mark far out, and the centre too.", "The U lowers the filled states of the shell that it acts on and raises the empty ones, so these figures depend on its size.", "The shares of the highest filled and the lowest empty state are means over any states that are degenerate with them. Those within 0.3 eV can differ, since a flatter band nearby can outweigh that state.", "The rest of the states lies in shells that aren't named, such as most elements' outer s, or in no orbital, as between the atoms. At the lowest empty state it is so large that the named shells are a poor description. Most metals' empty p shells aren't projected on, so their neighbours' counts and shares take in part of that weight.", "The values leave out spin–orbit coupling.", "The remaining notes are on the crystal's structure and ground state.", "Nearly all the compounds of Fr from which the hull is built are copies of like elements' compounds, so a missing competing phase is likelier than usual.", "The gap in r²SCAN+U may be too narrow, but a U on Mo or W can also open a gap in a crystal that is really a metal.", "r²SCAN+U can choose the wrong magnetic order, or give one to a crystal that really has none."], "caution": "The crystal's structure or ground state is in some doubt; see the notes after the results.", "structure": {"cell": {"a": 7.737, "c": 19.25}, "sites": [["Fr", "6c", 0, 0, 0.369], ["Na", "3a", 0, 0, 0], ["Mo", "9d", 0.5, 0, 0.5], ["F", "18h", 0.1337, 0.8663, 0.1844], ["F", "18h", 0.1442, 0.8558, 0.9373]], "relaxed_in": "r²SCAN+U (U = 2.7 eV on Mo)", "starting_structure": "a guess, made by putting other elements into another crystal's structure, with its cell estimated from like compounds, by learned potentials and a fit to DFT's volumes"}, "values": {"filled_shells": {"Mo 4d": {"electrons_per_atom": 3.8, "centre_eV": -2.88, "lower_mark_eV": -6.8, "upper_mark_eV": -0.2}, "F 2p": {"electrons_per_atom": 5.7, "centre_eV": -4.59, "lower_mark_eV": -6.6, "upper_mark_eV": -3.0}}, "shares_within_0.3_eV_of_the_valence_band_top_percent": {"Mo 4d": 63, "F 2p": 34, "the rest": 4}, "shares_within_0.3_eV_of_the_conduction_band_bottom_percent": {"Mo 4d": 64, "F 2p": 8, "the rest": 29}, "shares_of_the_highest_filled_state_percent": {"Mo 4d": 62, "F 2p": 34, "the rest": 4}, "shares_of_the_lowest_empty_state_percent": {"Mo 4d": 13, "F 2p": 1, "the rest": 86}, "other_spins_edge_below_the_valence_band_top_eV": 3.05, "other_spins_edge_above_the_conduction_band_bottom_eV": 0.08, "top_and_bottom_have_opposite_spins": false}, "ground_state": {"method": "r²SCAN+U", "program": "our DFT code", "energy_above_hull_meV_per_atom": 2, "magnetic_order": "ferromagnetic", "kind_of_order_is_decided_in_this_method": false}, "notes_on_the_results": {"notes": ["The remaining notes are on the crystal's structure and ground state.", "The magnetic order is undecided, since the lowest states are too close to rank with confidence."]}, "run_times": {"this_property": ["Our DFT code, r²SCAN+U single point with density of states (18 atoms, 4×4×4 k-mesh, 9×9×9 k-mesh for the density of states, spin-polarised): 76 s on 16 vCPUs (Intel Xeon)."]}}